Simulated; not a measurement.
{"formula": "Rb2CuSbCl6", "space_group": "Fm-3m", "property": "spin–orbit splittings at the band edges", "method": {"name": "r²SCAN with spin–orbit coupling", "program": "dft", "known_error": "In our tests on 11 semiconductors with no atom heavier than tellurium, r²SCAN's split-off energies were typically 5% under the measured ones (in Carrier and Wei, arXiv:cond-mat/0403409), while its gaps are usually too narrow, and its spin splittings have had only one test against measurement (Sakano et al., arXiv:1205.3005)."}, "notes": ["The bands, and so the gap, were made self-consistent with spin–orbit coupling, with no atom moved.", "The crystal has an inversion, which with time reversal keeps every level twofold, so no band's spins are split.", "The remaining notes are on the crystal's structure and ground state.", "r²SCAN binds monovalent Cu in halides too weakly against divalent Cu and the metal, by 0.3 to 0.5 eV for each Cu atom in our tests against measurement. So it makes the real CuCl, CuBr and CuI unstable, and halides with less Cu too stable.", "r²SCAN+rVV10 puts Cu's and Ag's filled d levels too high, so such a compound's gap is typically 1 to 2 eV too narrow, and can close."], "values": {"r²SCAN_gap_without_the_coupling_eV": 0.83, "r²SCAN_gap_with_the_coupling_eV": 0.8, "valence_top_at": "X", "conduction_bottom_at": "L", "valence_spin_splitting_meV": 0, "valence_spin_splitting_coefficient_α_eV_Å": 0, "conduction_spin_splitting_meV": 0, "conduction_spin_splitting_coefficient_α_eV_Å": 0}, "structure": {"cell": {"a": 10.216}, "sites": [["Rb", "8c", 0.25, 0.25, 0.25], ["Cu", "4a", 0, 0, 0], ["Sb", "4b", 0.5, 0.5, 0.5], ["Cl", "24e", 0.2409, 0, 0]], "relaxed_in": "r²SCAN+rVV10", "starting_structure": "a calculated one from the Open Quantum Materials Database"}, "ground_state": {"method": "r²SCAN+rVV10", "program": "dft", "energy_above_hull_meV_per_atom": 19, "magnetic_order": "none"}, "notes_on_the_results": {"notes": ["Without the coupling, neither edge is a threefold level that lies clear of the other bands, so no split-off energy is given."]}, "run_times": {"this_property": ["r²SCAN single point, 2 runs (10 atoms): 4 s (4×4×4 k-mesh) and 5 s (5×5×5 k-mesh) on 4 vCPUs (AMD EPYC).", "r²SCAN single point with band energies, 4 runs (10 atoms, 4×4×4 k-mesh): from 6 s (bands at 15 k-points) to 14 s (bands at 17 k-points) on 4 vCPUs, summing to 41 s.", "r²SCAN+SOC single point with band energies (10 atoms, 4×4×4 k-mesh, with a search for the band edges over many further k-points): 6 s on 16 vCPUs (Intel Xeon).", "Together these used 4.9 vCPU-minutes."]}}